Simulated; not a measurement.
{"formula": "BiSb7Te12", "space_group": "C2/m", "property": "dielectric response", "method": {"name": "r²SCAN perturbation theory for the field, and r²SCAN+rVV10 finite displacements for the vibrations, at 0 K", "program": "dft", "known_error": "In our tests of r²SCAN on salts of Pb or Bi, without spin–orbit coupling, the static permittivity was typically 17% from the measured one and up to 68% (12 crystals), and the electronic permittivity was typically 26% too low where it was over 10 (6 crystals)."}, "notes": ["The indices and the reflectance, at normal incidence, hold well below the gap and above the vibrations, and the polarisability is by Clausius and Mossotti's relation. A single permittivity is a mean over directions, and the single index and the reflectance follow from the mean electronic permittivity. The principal indices are listed lowest first, and the birefringence is their spread.", "Tensors have x along a and y in the plane of a and b, and a Born tensor is that of the atom at its site's listed position, with a row for each direction of the field. An element's sites are numbered in the structure's order.", "The listed frequencies are harmonic, at Γ and transverse, with each degenerate set given once. Stability away from Γ wasn't calculated.", "The remaining notes are on the crystal's structure and ground state.", "The ground state's band edges weren't searched for again with spin–orbit coupling, so its gap with that may be too wide. The ground state's two gaps alone don't show whether spin–orbit coupling has inverted the bands.", "Without spin–orbit coupling, the gap in r²SCAN+rVV10 of a compound of Pb, Bi or Po can be far wider than the real one, as it is in PbTe and Bi₂Te₃.", "With spin–orbit coupling a gap in r²SCAN+rVV10 is usually too narrow, unless the bands are inverted, so it needn't be nearer the real one than the gap without."], "caution": "Some of these results are doubtful; see the notes after them.", "structure": {"cell": {"a": 14.898, "b": 17.192, "c": 11.474, "beta": 115.62}, "sites": [["Bi", "4i", 0.1035, 0, 0.8066], ["Sb", "4i", 0.3949, 0, 0.1879], ["Sb", "8j", 0.1004, 0.2498, 0.8055], ["Sb", "8j", 0.146, 0.375, 0.1919], ["Sb", "8j", 0.1477, 0.1257, 0.1908], ["Te", "2a", 0, 0, 0], ["Te", "2b", 0, 0.5, 0], ["Te", "4g", 0, 0.2499, 0], ["Te", "4i", 0.2198, 0, 0.6411], ["Te", "4i", 0.2852, 0, 0.3531], ["Te", "8j", 0.0341, 0.3754, 0.3547], ["Te", "8j", 0.0393, 0.1284, 0.3591], ["Te", "8j", 0.215, 0.2503, 0.6455], ["Te", "8j", 0.2491, 0.3741, -0.0004]], "relaxed_in": "r²SCAN+rVV10", "starting_structure": "an ordered model of a disordered alloy, made by putting other elements into a structure from the Materials Project or the Crystallography Open Database and relaxing it with the learned potential PET-OMat"}, "values": {"static_permittivity": 138, "electronic_permittivity": 35.6, "ionic_permittivity": 103, "refractive_index": 5.97, "principal_refractive_indices": [4.928, 6.419, 6.429], "birefringence": 1.5, "reflectance_below_the_gap": 0.508, "electronic_polarisability_Å3_per_formula_unit": 146, "static_permittivity_tensor": [[195, 0, -0.8], [0, 190, 0], [-0.8, 0, 29.8]], "electronic_permittivity_tensor": [[41.3, 0, -0.1], [0, 41.2, 0], [-0.1, 0, 24.3]], "born_charges_e": [{"site": "Bi", "mean": 6.83, "tensor": [[8.76, 0, 0.34], [0, 8.58, 0], [0.17, 0, 3.15]]}, {"site": "Sb1", "mean": 7.13, "tensor": [[8.95, 0, 0.06], [0, 9.23, 0], [0.02, 0, 3.19]]}, {"site": "Sb2", "mean": 6.77, "tensor": [[8.96, 0.12, -0.06], [-0.12, 8.31, -0.18], [-0.01, 0.04, 3.04]]}, {"site": "Sb3", "mean": 7.02, "tensor": [[8.66, -0.37, -0.07], [-0.2, 9.13, 0.2], [0, 0.16, 3.28]]}, {"site": "Sb4", "mean": 7.04, "tensor": [[8.92, -0.14, -0.07], [-0.3, 8.96, 0.12], [-0.14, 0.01, 3.23]]}, {"site": "Te1", "mean": -5.86, "tensor": [[-6.53, 0, -0.23], [0, -6.72, 0], [-0.12, 0, -4.32]]}, {"site": "Te2", "mean": -5.86, "tensor": [[-6.64, 0, -0.08], [0, -6.62, 0], [0.09, 0, -4.32]]}, {"site": "Te3", "mean": -5.83, "tensor": [[-6.44, 0, 0.15], [0, -6.59, 0], [-0.06, 0, -4.46]]}, {"site": "Te4", "mean": -4.03, "tensor": [[-5.03, 0, -0.19], [0, -5.87, 0], [-0.1, 0, -1.17]]}, {"site": "Te5", "mean": -4.09, "tensor": [[-5.58, 0, -0.05], [0, -5.74, 0], [-0.06, 0, -0.97]]}, {"site": "Te6", "mean": -4.03, "tensor": [[-5.49, 0.06, 0.01], [0.15, -5.64, 0.05], [0.02, 0.05, -0.96]]}, {"site": "Te7", "mean": -4.0, "tensor": [[-5.73, 0.19, 0.1], [0.19, -5.17, 0.12], [0.06, 0, -1.12]]}, {"site": "Te8", "mean": -4.06, "tensor": [[-5.76, 0.08, 0], [0.15, -5.62, 0.05], [0.02, 0.07, -0.81]]}, {"site": "Te9", "mean": -5.81, "tensor": [[-6.61, 0.06, 0.01], [0.21, -6.45, 0.15], [0.06, -0.01, -4.37]]}], "infrared_active_frequencies_cm-1": [34, 38, 39, 41, 41, 43, 46, 47, 50, 51, 56, 59, 61, 62, 62, 64, 66, 67, 67, 68, 69, 71, 72, 73, 73, 77, 77, 80, 81, 88, 90, 97, 98, 101, 101, 101, 102, 102, 103, 103, 104, 106, 106, 108, 108, 110, 112, 113, 113, 118, 125, 125, 128, 133, 134, 137, 139, 149, 150, 153], "permittivity_that_each_adds": [0.27, 0.01, 0.03, 0.61, 0.07, 0.06, 0.11, 0.39, 0.67, 0.4, 10.2, 3.68, 14.8, 24.6, 2.38, 2.22, 19.4, 0.01, 15.9, 0.21, 0.44, 0.01, 0.32, 2.48, 0.15, 0.0, 0.01, 0.4, 0.07, 0.39, 0.01, 0.0, 0.01, 0.0, 0.0, 0.02, 0.09, 0.03, 0.0, 0.01, 0.01, 0.0, 0.01, 0.04, 0.06, 0.23, 0.49, 0.01, 0.17, 0.02, 0.0, 0.0, 0.02, 0.07, 0.0, 0.01, 0.0, 0.0, 0.0, 0.85], "other_optical_frequencies_cm-1": [37, 38, 41, 43, 45, 46, 46, 47, 48, 49, 57, 58, 59, 61, 62, 63, 64, 65, 68, 69, 70, 72, 72, 73, 75, 76, 81, 84, 85, 86, 95, 96, 99, 99, 101, 102, 104, 104, 107, 107, 108, 108, 110, 112, 114, 115, 122, 124, 128, 128, 136, 138, 140, 144, 145, 154, 170], "highest_polar_longitudinal_frequency_cm-1": 162}, "ground_state": {"method": "r²SCAN+rVV10", "program": "dft", "energy_above_hull_meV_per_atom": 0, "magnetic_order": "none"}, "notes_on_the_results": {"notes": ["Light that passes straight through the layers has indices of 6.419 and 6.429, which differ by 0.010. The least direct gap is only 0.32 eV in r²SCAN, whose gaps are usually too narrow, and spin–orbit coupling is left out, so the electronic permittivity and the figures that follow from it may be far off.", "For a field straight across the layers the static permittivity is 29.8. Of the 103 that the ions add to the mean permittivity, 24.6 comes from the vibration at 62 cm⁻¹ (kinetic energy 54% Te, 34% Sb and 12% Bi), 19.4 from that at 66 cm⁻¹ (56% Te and 42% Sb) and 15.9 from that at 67 cm⁻¹ (49% Sb and 48% Te). The lowest vibration that adds 0.1 or more is at 34 cm⁻¹ (53% Sb, 26% Bi and 21% Te), and adds 0.27. The polar vibrations' mean frequency, weighted by what each adds and taken over inverse squares, is 63 cm⁻¹.", "The lowest optical vibration's kinetic energy is 53% Sb, 26% Bi and 21% Te, and the highest one's 60% Sb and 37% Te.", "Spin–orbit coupling may invert the bands, and these values, which leave it out, could then be far off.", "The structure's symmetry forbids piezoelectricity."]}, "run_times": {"this_property": ["r²SCAN+rVV10 finite-difference Γ-point phonons with their ground state (40 atoms, 36 k-points): 56 min on 16 vCPUs (AMD EPYC).", "r²SCAN DFPT permittivity and Born charges with their ground state (40 atoms, 36 k-points, 36-point k-mesh for the density and further k-points of its own for the field's response): 40 min on 16 vCPUs (AMD EPYC).", "Together these used 26 vCPU-hours."]}}